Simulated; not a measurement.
{"reaction": "ZrCl3I → ZrCl3 + I", "what": "Loss of I from trichloroiodozirconium as a radical, in the gas", "about": "Each species is calculated as one uncharged molecule in vacuum, in its lowest form found, whatever its form in a real solid, liquid or vapour. Molecules are chosen to fill series, and some have never been made.", "series": ["Loss of I from MCl3I as a radical, in the gas", "Loss of X from ZrCl3X as a radical, in the gas", "Loss of I from ZrIZ3 as a radical, in the gas"], "method": {"program": "The DFT code, in Gaussian basis sets, with all electrons and scalar relativity (X2C).", "structures": "Shapes, conformers and spins were searched with the learned potential OrbMol-v2. The lowest few of each spin were then relaxed in PBE0-D3(BJ), which also gave the harmonic vibrations. That used x2c-TZVPPall on C and H, and the energies' basis on other atoms.", "energies": "Single points on those structures, each with a search for lower electronic states, in x2c-TZVPPall (quadruple zeta from K on) with added diffuse functions, and with no counterpoise correction. Open shells are unrestricted, and so is a singlet where that lowers it. Each species has the spin that is lowest in ωB97M-V, which is the main method. ωB97M(2) is a double hybrid. Its second-order term can fail badly for a partly filled d shell, above all in the first row.", "CCSD(T)": "On restricted Hartree–Fock orbitals, in x2c-TZVPPall, plus MP2's change on going to x2c-QZVPPall with added diffuse functions. Hf to Hg instead have cc-pwCVTZ-PP and cc-pwCVQZ-PP, with core potentials. The valence is correlated, with any shells just under it, and the rest is frozen. It isn't extrapolated to a complete basis.", "thermal_terms": "An ideal gas at 1 bar, of rigid rotors with PBE0-D3(BJ)'s unscaled harmonic vibrations. The entropy of modes under about 100 cm⁻¹ is damped by Grimme's formula. Only one conformer counts, so entropies and free energies of floppy molecules are rough. All the methods share these terms, and the spin–orbit shift.", "charges_and_bond_orders": "Intrinsic charges and spin populations come from the DFT code's own form of intrinsic atomic orbitals, and bond orders are Wiberg–Mayer indices in similar orbitals.", "spin_orbit_coupling": "Its shift is that of self-consistent two-component PBE0, in a triple-zeta basis with spin–orbit core potentials on heavy atoms. A light degenerate radical has its first-order lowering instead, and a free F, Cl or Br atom has its hydride's shift plus that lowering (an atom's from the DFT code's built-in PBE atom)."}, "check_against_measurements": "This reaction counts as unchecked, as the check had too few cases like it. On 30 measured transition metals' bond enthalpies (nearly all to F, Cl or methyl, and none of them to Zr or Hf), ωB97M-V is off by a mean of 18 kJ/mol (4.8%), and passes the marks that were set beforehand.", "check_of_the_search": "Of 139 random reactions that were searched again, with 2.5 times the effort and other random starts, 0 of 263 species and 2 of 32 saddles came out over 4 kJ/mol lower. The largest fall in a barrier was 41 kJ/mol (13%). The reaction enthalpies moved by a mean of 0.1 kJ/mol (0.04%). That leaves out 1 whose repeat hadn't ended.", "products_less_reactants": {"enthalpy_at_298_K_kJ_per_mol": {"ωB97M-V": 310.6, "PBE0-D3(BJ)": 326.7, "r²SCAN-D4": 330.1, "ωB97M(2)": 328.2, "CCSD(T)": 327.9}, "agreement": "The 5 values agree on its sign. They span 19 kJ/mol, or 6% of ωB97M-V's.", "its_parts_kJ_per_mol": {"ωB97M-V electronic energy": 344.0, "spin–orbit shift": -31.6, "PBE0-D3(BJ) zero-point energy": -3.0, "heating to 298 K": 1.2}, "PBE0-D3(BJ)_entropy_at_298_K_J_per_mol_K": 132, "ωB97M-V_Gibbs_energy_at_1_bar_kJ_per_mol": {"298 K": 271, "500 K": 244, "700 K": 217}, "D3(BJ)_dispersion's_part_of_PBE0's_value_kJ_per_mol": 10.7}, "the_broken_bond_in_PBE0-D3(BJ)": {"ligand": "I", "distances_Å": {"Zr–I": 2.686}, "bond_order": 1.15, "relaxed_force_constant_N_per_m": 173, "ligand's_intrinsic_charge_e": -0.24, "ligand's_Bader_charge_e": -0.5, "electronic_energy_to_part_the_unrelaxed_fragments_kJ_per_mol": 383, "their_relaxation_afterwards_kJ_per_mol": {"the rest": -23, "the ligand": 0}}, "ceilings_on_the_rate": {"method": "A rough ceiling, as no path was searched: the equilibrium constant, times the rate at which the two products would rejoin if every collision of hard spheres 5 Å across did so, and at most kT/h. A barrier to rejoining, a change of spin or the need to line up makes the real rate lower, perhaps by powers of ten. It's the forward rate alone, in the high-pressure limit, so a small molecule at a reactor's pressure can be far slower, and a surface far faster. The rates aren't checked against measurements, and an error of 10 kJ/mol changes one 8-fold at 300 °C. The methods share their entropies, whose error can be tenfold too, and isn't in the spread.", "200 °C": {"log10_of_the_rate_per_s": {"ωB97M-V": -17.7, "PBE0-D3(BJ)": -19.5, "r²SCAN-D4": -19.8, "ωB97M(2)": -19.6, "CCSD(T)": -19.6}, "spread_across_methods_in_powers_of_ten": 2.1, "in_ωB97M-V": {"set_by": "the products' parting", "ΔH_kJ_per_mol": 310, "log10_of_the_prefactor_of_exp(−ΔH/RT)_per_s": 16.5}}, "300 °C": {"log10_of_the_rate_per_s": {"ωB97M-V": -11.7, "PBE0-D3(BJ)": -13.2, "r²SCAN-D4": -13.5, "ωB97M(2)": -13.3, "CCSD(T)": -13.3}, "spread_across_methods_in_powers_of_ten": 1.8, "in_ωB97M-V": {"set_by": "the products' parting", "ΔH_kJ_per_mol": 310, "log10_of_the_prefactor_of_exp(−ΔH/RT)_per_s": 16.5}}, "400 °C": {"log10_of_the_rate_per_s": {"ωB97M-V": -7.5, "PBE0-D3(BJ)": -8.8, "r²SCAN-D4": -9.0, "ωB97M(2)": -8.9, "CCSD(T)": -8.9}, "spread_across_methods_in_powers_of_ten": 1.5, "in_ωB97M-V": {"set_by": "the products' parting", "ΔH_kJ_per_mol": 309, "log10_of_the_prefactor_of_exp(−ΔH/RT)_per_s": 16.5}}}, "species": [{"species": "ZrCl3I", "name": "trichloroiodozirconium", "formula": "Cl3IZr", "spin": "singlet", "starts_relaxed": {"by the learned potential": 16, "by DFT, until clearly higher": 3}, "in_PBE0-D3(BJ)": {"bonds_to_the_centre": [{"ligand": "Cl", "count": 3, "distances_Å": {"Zr–Cl": 2.313}, "bond_order": 1.07, "relaxed_force_constant_N_per_m": 250, "ligand's_intrinsic_charge_e": -0.31}, {"ligand": "I", "count": 1, "distances_Å": {"Zr–I": 2.686}, "bond_order": 1.15, "relaxed_force_constant_N_per_m": 173, "ligand's_intrinsic_charge_e": -0.24}], "angles_degrees": {"Cl–Zr–Cl": [109, 110], "Cl–Zr–I": [109]}, "centre's_charge_e": {"intrinsic": 1.16, "Bader": 2.28}, "dipole_moment_D": 0.31, "highest_filled_level_eV": -8.41, "orbital_gap_eV": 5.61, "zero_point_energy_kJ_per_mol": 11.5, "entropy_at_298_K_J_per_mol_K": 391, "strongest_harmonic_infrared_bands_[cm⁻¹,km/mol]": [[101, 2], [240, 29], [395, 61], [426, 214]], "atoms_Å": "Zr 0.000 0.000 0.000; Cl 0.548 -2.244 0.125; Cl 0.093 0.696 -2.204; Cl 1.495 1.233 1.263; I -2.487 0.366 0.947"}}, {"species": "ZrCl3", "name": "zirconium trichloride", "formula": "Cl3Zr", "spin": "doublet", "⟨S²⟩_in_ωB97M-V": 0.751, "starts_relaxed": {"by the learned potential": 16, "by DFT, until clearly higher": 5}, "in_PBE0-D3(BJ)": {"bonds_to_the_centre": [{"ligand": "Cl", "count": 3, "distances_Å": {"Zr–Cl": 2.327}, "bond_order": 1.03, "relaxed_force_constant_N_per_m": 235, "ligand's_intrinsic_charge_e": -0.36}], "angles_degrees": {"Cl–Zr–Cl": [120]}, "centre's_charge_e": {"intrinsic": 1.07, "Bader": 1.92}, "centre's_intrinsic_spin_population": 1.05, "dipole_moment_D": 0.0, "highest_filled_level_eV": -6.25, "orbital_gap_eV": 3.61, "zero_point_energy_kJ_per_mol": 8.6, "entropy_at_298_K_J_per_mol_K": 342, "strongest_harmonic_infrared_bands_[cm⁻¹,km/mol]": [[423, 245]], "atoms_Å": "Zr 0.000 0.000 0.000; Cl 0.529 -2.262 0.126; Cl -2.108 0.664 -0.728; Cl 1.581 1.598 0.600"}}, {"species": "I", "name": "iodine atom", "formula": "I", "smiles": "[I]", "spin": "doublet", "⟨S²⟩_in_ωB97M-V": 0.753}], "run_times": ["search over shapes, conformers and spins, with the learned potential OrbMol-v2, 2 runs (4 to 5 atoms): 11 to 16 s each on 4 vCPUs (AMD EPYC).", "PBE0-D3(BJ) relaxations and vibrations, in the DFT code, 3 runs (1 to 5 atoms): 6 to 734 s each on 4 vCPUs (AMD EPYC).", "single points in four functionals, with PBE0's charges and bond orders, in the DFT code, 3 runs (1 to 5 atoms): 7 to 129 s each on 4 vCPUs (AMD EPYC).", "PBE0 single points without and with spin–orbit coupling, in the DFT code, 3 runs (1 to 5 atoms): 4 to 27 s each on 4 vCPUs (AMD EPYC).", "CCSD(T) in a triple-zeta basis, and MP2 in a quadruple-zeta one, in the DFT code (5 atoms): 46 s on 16 vCPUs (AMD EPYC).", "CCSD(T) in a triple-zeta basis, and MP2 in a quadruple-zeta one, in the DFT code (4 atoms): 82 s on 8 vCPUs (AMD EPYC).", "CCSD(T) in a triple-zeta basis, and MP2 in a quadruple-zeta one, in the DFT code (1 atoms): 5 s on 4 vCPUs (AMD EPYC).", "PBE0-D3(BJ) single points of the two unrelaxed fragments, in the DFT code (4 atoms): 15 s on 4 vCPUs (AMD EPYC)."]}